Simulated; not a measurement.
{"formula": "Sc5HfAs6", "space_group": "C2/m", "property": "plasma frequency and Fermi velocity", "method": {"name": "r²SCAN", "program": "The DFT code and BoltzTraP2 26.3.1", "known_error": "In our tests on 28 metals, its plasma frequencies missed the measured ones by 13% in the median and were mostly too high, most of all in the magnets Fe and FeSn, at 1.7 and 2.6 times the measured."}, "notes": ["BoltzTraP2 interpolated the bands from 654 irreducible k-points. The sums over the Fermi surface are at 300 K, without spin–orbit coupling. The plasma frequency is Drude's, unscreened. All electrons are taken to have one mean free path λ, which isn't calculated. Correlations that make electrons heavier are left out."], "structure": {"cell": {"a": 6.685, "b": 11.571, "c": 6.68, "beta": 109.48}, "sites": [["Sc", "2a", 0, 0, 0], ["Sc", "4g", 0, 0.3326, 0], ["Sc", "4h", 0, 0.1664, 0.5], ["Hf", "2d", 0, 0.5, 0.5], ["As", "4i", 0.2519, 0, 0.7491], ["As", "8j", 0.2486, 0.3343, 0.7488]], "relaxed_in": "r²SCAN", "starting_structure": "a calculated one from the Alexandria database"}, "values": {"plasma_frequency_eV": 3.54, "rms_fermi_velocity_1e5_m_per_s": 7.27, "resistivity_times_mean_free_path_1e-16_ohm_m2": 28.8, "lowest_plasma_frequency_eV": 3.47, "highest_plasma_frequency_eV": 3.66, "resistivity_times_mean_free_path_along_best_axis_1e-16_ohm_m2": 27.1, "resistivity_times_mean_free_path_along_worst_axis_1e-16_ohm_m2": 29.9}, "ground_state": {"method": "r²SCAN", "program": "dft", "energy_above_hull_meV_per_atom": 0, "magnetic_order": "none"}, "notes_on_the_results": {"notes": ["The plasma frequency is 3.66 eV at 15° from the normal to the bc plane, 3.51 at 15° from c and 3.47 along b, with a root mean square of 3.54. On their own k-mesh, these sums have 0.18 states per eV and atom at the Fermi level.", "The resistivity times λ is 27.1 × 10⁻¹⁶ Ω m² at 7° from the normal to the bc plane, 29.6 at 7° from c and 29.9 along b, with a harmonic mean of 28.8."]}, "run_times": {"this_property": ["r²SCAN single point with band energies, 5 runs (12 atoms, 192 k-points): from 17 s (bands at 94 k-points) to 35 s (bands at 654 k-points) on 16 vCPUs (AMD EPYC), summing to 2.2 min.", "BoltzTraP2, band interpolation and Boltzmann transport, 3 runs (12 atoms, 6 bands): from 6 s (282 irreducible k-points) to 7 s (94 irreducible k-points) on 4 vCPUs (AMD EPYC), summing to 19 s.", "Together these used 36 vCPU-minutes."]}}